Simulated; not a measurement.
{"formula": "NbTe4", "space_group": "P4/mcc", "property": "surface energy and work function", "of": {"face": "(1 0 0)", "termination": "Te, with Te at 1.20 Å and Nb at 2.13 Å beneath it as cut"}, "method": {"name": "r²SCAN+rVV10 on a slab", "program": "dft", "known_error": "In our r²SCAN tests, work functions were 0.2 eV too low on average and up to 0.7 (37 faces of 16 crystals), and five elements' mean surface energies within 21% of measurement; compounds' are untested."}, "notes": ["The surface stress is rough: in our test on one face of a metal, it went from 0.8 to 1.9 N/m with the mesh and the thickness.", "The cut breaks 4.4 Te–Te (2.94 Å) bonds per nm², for the two new faces together.", "The slab is bare and stoichiometric. A learned potential (PET-OMat) chose its cut and starting positions, from which r²SCAN+rVV10 relaxed it. A reconstruction may have been missed, and no other thickness was tried.", "The values leave out spin–orbit coupling.", "The remaining notes are on the crystal's structure and ground state.", "A real form can lie above another if it is made at high pressure or temperature. DFT can also misrank two forms, as r²SCAN puts rutile above anatase, and hcp Co above bcc."], "caution": "Some of these results are doubtful; see the notes after them.", "values": {"surface_energy_J_per_m2": 0.27, "work_function_eV": 4.86, "tensile_surface_stress_averaged_over_directions_N_per_m": 0.7, "outer_atoms_move_out_from_slab_middle_A": {"Te": -0.05}}, "structure": {"cell": {"a": 6.54, "c": 6.884}, "sites": [["Nb", "2a", 0, 0, 0.25], ["Te", "8m", 0.1424, 0.3258, 0]], "relaxed_in": "r²SCAN+rVV10", "starting_structure": "a calculated one from the Materials Project", "slab": {"atoms": 20, "thickness_A": 13.1, "surface_cell": {"a": 6.54, "b": 6.88, "gamma": 90.0}}}, "ground_state": {"method": "r²SCAN+rVV10", "program": "dft", "energy_above_hull_meV_per_atom": 18, "magnetic_order": "none"}, "notes_on_the_results": {"notes": ["The atoms of so soft a crystal can stay where the learned potential left them, with forces under the limit, so the outer atoms' moves are unsure.", "The remaining notes are on the crystal's structure and ground state.", "The crystal lies 18 meV per atom above another structure of this formula, one from the Materials Project in space group P4/ncc."]}, "run_times": {"this_property": ["The learned potential PET-OMat, first guess at the structure, which DFT may not use (10 atoms): 10 s on 4 vCPUs (AMD EPYC).", "The learned potential PET-OMat, screening and relaxations of candidate slabs, 3 runs (at most 112 atoms): from 64 s (1 face) to 3.0 min (13 faces) on 16 vCPUs (AMD EPYC), summing to 5.8 min.", "r²SCAN+rVV10 relaxation in a fixed cell (20 atoms, 36 k-points, cell with vacuum, 6 steps): 2.4 min on 4 vCPUs (Intel Xeon 6975P-C).", "r²SCAN+rVV10 relaxation in a fixed cell (30 atoms, 24 k-points, cell with vacuum, 6 steps): 44 s on 16 vCPUs (AMD EPYC).", "r²SCAN+rVV10 relaxation in a fixed cell (40 atoms, 18 k-points, cell with vacuum, 10 steps): 7 s on one H100 GPU.", "r²SCAN+rVV10 single point, 2 runs: 3 s (20 atoms, 72 k-points, cell with vacuum) and 5 s (10 atoms, 736 k-points) on one H100 GPU.", "r²SCAN+rVV10 single point, 2 runs (10 atoms, 720 k-points): 40 to 83 s each on 4 vCPUs (Intel Xeon 6975P-C).", "r²SCAN+rVV10 single point, 2 runs (cell with vacuum): 33 s (30 atoms, 48 k-points) and 56 s (40 atoms, 32 k-points) on 16 vCPUs (AMD EPYC).", "Together these used 2.4 vCPU-hours and 15 s of an H100.", "These runs were for 3 cuts of its faces together."]}}